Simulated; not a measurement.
{"material": "amorphous SiO₂/largely crystalline HfO₂ with an oxide layer of 50% In and 50% Sr", "family": "dipole layers between amorphous silica and largely crystalline hafnia", "design": {"dopant": "Sr", "codopant": "In", "share": 50}, "added_cations_1e14_per_cm2": {"In": 3.63, "Sr": 3.63}, "method": "Learned potentials made this structure. NEP89 quenched the two films, and PET-MAD relaxed them, and then, with every mass set to 25 u, melted the middle of the stack at 5000 K, held it at 3200 K for 4.5 ps, cooled it to 1400 K in 9 ps and then to 100 K, and relaxed it. r²SCAN at 500 eV (PAW, Γ point, dipole correction) then relaxed it for up to 12 steps, towards 0.12 eV/Å. Atoms tagged 0 stayed where the potentials put them, and those tagged 2 moved as one body. The undoped stacks' and crystalline oxides' values were calculated beforehand in the DFT code, with the same PAW files. A threshold shift is the vacuum step of a blank, which is the same stack with a layer of HfO₂, less this stack's.", "check_against_measurements": "This method missed its check: for six elements, differences between mean shifts were 0.32 V off, where 0.25 was allowed and predicting no change gives 0.44. That supports a large change's direction, and not its size. The other quantities are unchecked. No measured shift was compared for In. Measured with Sr alone, in other stacks: the most negative of five caps of unknown dose (Kirsch et al., Applied Physics Letters, 2008), whose shifts were 0.25 to 0.6 V in size (Sivasubramani et al., VLSI Symposium 2007).", "limits": "There is no silicon channel, gate metal or fixed charge, and the layer was put at the interface by hand. The potentials have no explicit long-range electrostatics. PET-MAD's energies favour large dipoles more than r²SCAN's do, so it probably exaggerates differences between layers. The slab's free faces can set its gap. The melt's height is fixed by an assumed volume for each oxide, which the added thickness mostly repeats.", "note": "This is one small glass. Its step scatters from glass to glass by 0.6 to 1.2 V, depending on the layer, so only the mean of many is a prediction. A state's shares are as the DFT code divides it among the atoms, and another division would give other shares.", "zero_of_the_shifts": "The blank only adds HfO₂ to HfO₂, which should shift nothing, yet its vacuum step lies 0.26 ± 0.05 V from that of the stack with no layer, for an unknown cause. So the zero of these shifts is unsure by about that much, and those from the blank were mostly more negative than the measured ones.", "threshold_shift_of_all_cells_V": {"mean": -0.814, "standard_error": 0.07, "cells": 127, "mean_from_the_stack_with_no_layer": -0.549}, "r2SCAN": {"vacuum_step_hafnia_less_silica_eV": -0.028, "slab_gap_eV": 3.134, "highest_filled_state_shares": {"Si": 0.0, "O": 0.94, "Hf": 0.04, "In": 0.01, "Sr": 0.01}, "lowest_empty_state_shares": {"Si": 0.08, "O": 0.55, "Hf": 0.01, "In": 0.33, "Sr": 0.03}, "threshold_shift_V": -1.573, "largest_force_left_eV_per_angstrom": 0.094, "dopants": {"In": {"effective_coordination_number": 4.71, "oxygen_bond_angstrom": 2.114, "share_of_its_oxygens_on_Si": 0.7, "share_of_its_oxygens_on_Hf": 0.4}, "Sr": {"effective_coordination_number": 4.85, "oxygen_bond_angstrom": 2.521, "share_of_its_oxygens_on_Si": 0.79, "share_of_its_oxygens_on_Hf": 0.32}}, "Si_O_Si_bridges": 39, "oxygens_on_one_Si": 18, "O_O_bonds": 0}, "structure_from_the_learned_potentials": {"cell_angstrom": [10.5, 10.5, 29.0], "elements": "Si Si Si Si O Si O O O O O O O O Si O Si O O O O Si Si O Si O Si Si O Si O Si O O Si O O Si Si O Si O O O Si O Si O O O O O O O O Si O O O Si O O O O O O Si O O O Si O O O O Hf Hf Hf O O Hf O Hf O Hf O O Hf O O Hf Hf O O Hf Hf O O Hf Hf O O O O Hf O O Hf O Hf O O Hf O O O O O O O Hf O O O O Hf Hf O O O O O Hf Hf O O O O O O O O Hf Hf O In O Sr O In O In O O In Sr Sr Sr O O O O", "tags": "101101010100101010011001100100000010100100011100110111110010110101011110122222222111122111122121111111221112212121212212111211212211122212122222111111111111111111", "positions_angstrom": [[8.063, 7.235, 13.523], [0.029, 0.477, 6.196], [4.358, 1.174, 10.968], [1.498, 0.965, 9.844], [0.359, 4.674, 5.557], [10.227, 3.398, 10.588], [9.82, 3.483, 7.579], [7.523, 8.033, 14.892], [0.684, 6.24, 7.767], [9.207, 6.119, 13.878], [0.181, 1.954, 5.545], [3.672, 9.9, 7.848], [0.202, 7.276, 10.021], [10.15, 7.222, 5.568], [4.395, 3.872, 9.523], [7.643, 7.976, 5.646], [10.38, 6.001, 9.107], [6.54, 6.491, 7.444], [8.519, 3.264, 5.276], [4.815, 10.287, 10.194], [0.54, 9.102, 11.746], [5.299, 6.483, 8.456], [2.772, 0.63, 7.247], [4.247, 9.364, 13.437], [9.46, 9.586, 11.686], [7.267, 3.893, 7.498], [9.726, 9.904, 8.717], [4.006, 3.984, 14.624], [4.418, 3.445, 7.948], [9.18, 8.419, 6.073], [9.658, 9.838, 5.397], [4.358, 3.107, 6.377], [4.987, 6.878, 5.365], [2.139, 1.494, 8.475], [6.624, 2.917, 15.378], [1.559, 10.446, 6.405], [2.379, 7.843, 14.735], [0.732, 6.16, 6.137], [6.57, 6.749, 5.856], [5.086, 7.922, 9.209], [3.713, 6.039, 6.028], [9.44, 8.628, 7.692], [3.912, 6.239, 7.632], [4.968, 2.495, 10.204], [4.021, 9.18, 9.297], [2.059, 6.823, 11.809], [8.556, 4.02, 8.453], [9.779, 0.637, 7.641], [5.033, 1.253, 12.411], [3.37, 4.838, 13.39], [2.232, 6.563, 5.635], [0.342, 1.966, 10.306], [5.393, 5.256, 9.564], [9.026, 0.434, 12.38], [8.666, 3.369, 9.984], [1.395, 7.985, 10.917], [7.074, 5.351, 5.205], [8.817, 5.601, 8.776], [10.435, 3.859, 12.121], [9.993, 3.36, 5.968], [0.472, 4.65, 9.827], [2.7, 1.037, 10.947], [3.708, 4.437, 5.68], [0.758, 10.086, 9.36], [3.584, 1.677, 6.288], [6.144, 3.347, 16.863], [7.146, 3.866, 5.874], [3.105, 4.296, 10.346], [2.726, 8.582, 10.099], [8.891, 9.673, 10.08], [3.88, 8.463, 14.804], [5.812, 2.971, 5.644], [0.768, 4.96, 16.362], [0.69, 6.671, 23.742], [7.694, 6.67, 23.735], [4.193, 0.052, 22.264], [5.942, 2.716, 23.365], [7.693, 0.054, 22.266], [5.943, 4.187, 21.972], [9.445, 6.715, 21.779], [9.442, 2.716, 23.371], [9.695, 8.018, 17.928], [4.16, 9.325, 17.849], [2.751, 3.045, 18.473], [0.647, 9.306, 18.518], [5.944, 6.714, 21.779], [9.444, 4.187, 21.981], [4.263, 4.372, 18.183], [6.26, 8.264, 17.718], [4.127, 5.555, 20.099], [6.099, 6.953, 16.228], [7.693, 5.302, 22.262], [7.689, 3.864, 23.792], [5.563, 3.337, 19.301], [0.693, 5.304, 22.267], [7.405, 4.374, 18.304], [4.171, 0.674, 20.169], [7.785, 7.98, 19.889], [0.871, 4.34, 18.441], [2.347, 1.431, 19.618], [8.158, 3.365, 14.998], [7.628, 5.621, 16.564], [2.44, 1.467, 21.782], [2.442, 9.44, 21.981], [9.408, 1.364, 19.614], [0.704, 0.201, 20.164], [2.442, 0.051, 18.196], [0.691, 0.054, 22.267], [5.945, 1.464, 21.782], [6.045, 7.113, 19.672], [2.439, 6.718, 21.784], [5.615, 0.295, 18.015], [4.193, 5.302, 22.263], [6.936, 6.414, 12.698], [4.194, 6.669, 23.737], [2.529, 5.579, 18.175], [9.442, 9.438, 21.976], [4.194, 3.862, 23.79], [4.241, 8.183, 19.622], [5.944, 9.436, 21.975], [6.032, 1.412, 19.586], [7.689, 0.333, 20.16], [7.551, 5.46, 20.055], [0.692, 1.421, 23.742], [9.427, 5.0, 18.323], [9.407, 6.88, 19.579], [2.443, 2.716, 23.368], [3.317, 2.539, 14.789], [7.691, 9.112, 23.792], [0.69, 9.114, 23.793], [0.805, 5.497, 20.083], [7.984, 2.505, 18.804], [2.517, 6.964, 19.698], [2.442, 7.966, 23.369], [4.193, 9.111, 23.791], [0.693, 3.864, 23.795], [4.04, 9.816, 15.824], [7.693, 1.421, 23.741], [2.124, 8.077, 17.924], [4.192, 1.42, 23.736], [2.443, 4.188, 21.978], [9.442, 1.467, 21.785], [5.943, 7.964, 23.365], [9.442, 7.965, 23.365], [9.8, 0.295, 17.993], [2.335, 6.476, 16.234], [8.574, 8.408, 12.464], [7.824, 9.873, 17.09], [4.164, 7.553, 16.721], [9.366, 5.091, 15.66], [0.471, 2.664, 19.445], [4.271, 0.833, 14.362], [5.65, 3.798, 14.316], [5.77, 5.788, 18.092], [1.878, 4.782, 11.949], [7.826, 4.198, 12.673], [4.593, 6.87, 12.2], [6.906, 10.27, 13.16], [6.376, 1.328, 15.023], [3.879, 4.817, 16.048], [5.008, 7.266, 14.522], [0.668, 8.012, 20.059]]}, "structure_after_r2SCAN": {"cell_angstrom": [10.5, 10.5, 29.0], "elements": "Si Si Si Si O Si O O O O O O O O Si O Si O O O O Si Si O Si O Si Si O Si O Si O O Si O O Si Si O Si O O O Si O Si O O O O O O O O Si O O O Si O O O O O O Si O O O Si O O O O Hf Hf Hf O O Hf O Hf O Hf O O Hf O O Hf Hf O O Hf Hf O O Hf Hf O O O O Hf O O Hf O Hf O O Hf O O O O O O O Hf O O O O Hf Hf O O O O O Hf Hf O O O O O O O O Hf Hf O In O Sr O In O In O O In Sr Sr Sr O O O O", "tags": "101101010100101010011001100100000010100100011100110111110010110101011110122222222111122111122121111111221112212121212212111211212211122212122222111111111111111111", "positions_angstrom": [[7.919, 7.129, 13.394], [0.029, 0.477, 6.196], [4.323, 1.172, 10.945], [1.474, 0.964, 9.835], [0.359, 4.674, 5.557], [10.166, 3.374, 10.586], [9.82, 3.483, 7.579], [7.317, 7.935, 14.719], [0.684, 6.24, 7.767], [9.022, 5.993, 13.786], [0.181, 1.954, 5.545], [3.672, 9.9, 7.848], [0.157, 7.319, 9.976], [10.15, 7.222, 5.568], [4.358, 3.887, 9.511], [7.643, 7.976, 5.646], [10.368, 6.013, 9.107], [6.54, 6.491, 7.444], [8.519, 3.264, 5.276], [4.793, 10.302, 10.158], [0.471, 9.12, 11.726], [5.299, 6.483, 8.456], [2.772, 0.63, 7.247], [3.941, 9.312, 13.218], [9.368, 9.535, 11.677], [7.267, 3.893, 7.498], [9.726, 9.904, 8.717], [3.862, 3.905, 14.472], [4.418, 3.445, 7.948], [9.18, 8.419, 6.073], [9.658, 9.838, 5.397], [4.358, 3.107, 6.377], [4.987, 6.878, 5.365], [2.139, 1.494, 8.475], [6.426, 2.773, 15.258], [1.559, 10.446, 6.405], [2.123, 7.728, 14.519], [0.732, 6.16, 6.137], [6.57, 6.749, 5.856], [5.064, 7.919, 9.206], [3.713, 6.039, 6.028], [9.44, 8.628, 7.692], [3.912, 6.239, 7.632], [4.914, 2.518, 10.213], [3.996, 9.177, 9.299], [1.968, 6.798, 11.74], [8.556, 4.02, 8.453], [9.779, 0.637, 7.641], [5.0, 1.208, 12.377], [3.304, 4.798, 13.233], [2.232, 6.563, 5.635], [0.304, 1.959, 10.269], [5.386, 5.251, 9.552], [8.866, 0.34, 12.401], [8.622, 3.34, 9.959], [1.34, 8.008, 10.905], [7.074, 5.351, 5.205], [8.817, 5.601, 8.776], [10.348, 3.799, 12.12], [9.993, 3.36, 5.968], [0.419, 4.655, 9.856], [2.667, 1.035, 10.936], [3.708, 4.437, 5.68], [0.758, 10.076, 9.342], [3.584, 1.677, 6.288], [5.877, 3.214, 16.712], [7.146, 3.866, 5.874], [3.057, 4.352, 10.283], [2.699, 8.585, 10.096], [8.864, 9.692, 10.053], [3.607, 8.388, 14.58], [5.812, 2.971, 5.644], [0.572, 4.829, 16.164], [0.405, 6.572, 23.534], [7.408, 6.572, 23.527], [3.908, -0.047, 22.056], [5.657, 2.618, 23.157], [7.407, -0.045, 22.058], [5.657, 4.088, 21.764], [9.16, 6.617, 21.571], [9.156, 2.617, 23.163], [9.424, 7.888, 17.711], [3.877, 9.226, 17.652], [2.491, 2.942, 18.297], [0.365, 9.198, 18.309], [5.659, 6.616, 21.571], [9.158, 4.089, 21.773], [4.004, 4.265, 18.03], [5.969, 8.148, 17.517], [3.845, 5.45, 19.902], [5.812, 6.835, 16.044], [7.408, 5.203, 22.054], [7.403, 3.765, 23.584], [5.314, 3.242, 19.139], [0.408, 5.205, 22.059], [7.129, 4.254, 18.117], [3.891, 0.557, 19.958], [7.512, 7.88, 19.675], [0.632, 4.216, 18.241], [2.067, 1.316, 19.415], [7.966, 3.223, 14.921], [7.324, 5.503, 16.354], [2.154, 1.369, 21.574], [2.156, 9.341, 21.773], [9.133, 1.252, 19.411], [0.425, 0.092, 19.954], [2.159, -0.056, 17.989], [0.405, -0.045, 22.06], [5.659, 1.366, 21.574], [5.772, 7.018, 19.477], [2.154, 6.62, 21.576], [5.332, 0.187, 17.817], [3.907, 5.204, 22.055], [6.81, 6.326, 12.528], [3.909, 6.57, 23.529], [2.274, 5.474, 17.98], [9.156, 9.34, 21.768], [3.908, 3.763, 23.582], [3.955, 8.072, 19.408], [5.658, 9.338, 21.767], [5.756, 1.304, 19.387], [7.407, 0.225, 19.946], [7.304, 5.371, 19.839], [0.407, 1.323, 23.534], [9.166, 4.868, 18.062], [9.126, 6.77, 19.37], [2.157, 2.617, 23.16], [3.112, 2.487, 14.574], [7.406, 9.014, 23.584], [0.404, 9.015, 23.585], [0.517, 5.392, 19.86], [7.712, 2.394, 18.605], [2.236, 6.864, 19.501], [2.156, 7.868, 23.161], [3.908, 9.012, 23.583], [0.408, 3.766, 23.587], [3.763, 9.722, 15.623], [7.408, 1.323, 23.533], [1.843, 7.96, 17.714], [3.906, 1.321, 23.528], [2.157, 4.09, 21.77], [9.157, 1.368, 21.577], [5.658, 7.866, 23.157], [9.156, 7.867, 23.157], [9.524, 0.187, 17.791], [2.082, 6.383, 16.047], [8.514, 8.286, 12.353], [7.56, 9.743, 16.92], [3.884, 7.46, 16.499], [9.13, 4.994, 15.596], [0.199, 2.546, 19.224], [4.048, 0.75, 14.224], [5.495, 3.669, 14.172], [5.497, 5.686, 17.906], [1.768, 4.765, 11.895], [7.676, 4.089, 12.618], [4.491, 6.786, 12.014], [6.744, 10.098, 13.125], [6.166, 1.186, 14.932], [3.714, 4.752, 15.875], [4.801, 7.256, 14.306], [0.379, 7.915, 19.854]]}, "run_times": ["melt and quench of 2 cells with the learned potential PET-MAD, 64 runs (162 atoms): 3,182 to 5,678 s each on 4 vCPUs (AMD EPYC, Intel Xeon).", "r²SCAN relaxation, 128 runs (162 atoms): 132 to 921 s each on 16 vCPUs (AMD EPYC, Intel Xeon).", "HSE06 single point, 4 runs (162 atoms): 503 to 770 s each on 16 vCPUs (AMD EPYC)."]}